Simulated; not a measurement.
{"kind": "the pinning of a ferroelectric domain wall by a point defect", "material": "HfO₂", "phase": "the polar orthorhombic phase (Pca2₁), with its long axis a, its polar and spacer layers of oxygen stacked along b, and its polar axis c. Its non-polar parent is taken as the cubic fluorite", "condition": "on its own relaxed lattice", "wall": "180° wall on (100), with the tetragonal pattern reversed and the polar layers in register", "domains": "B is A under the operation (a,b,−c) about a cation's site of the cubic fluorite. The tetragonal pattern is the oxygen columns' alternating shift along a.", "route": "As the wall moves, the threefold oxygens pass through the cations' plane, into the next tetrahedron along c.", "defect": "Gd in place of Hf, with a charge of −1", "site": "at (0, 0, 0) of the non-polar parent's cell", "method": "Plane-wave PAW DFT at 0 K, with no applied field and no zero-point energy, in our DFT code, whose builds are named with the runs below. The main method is r²SCAN+rVV10, on whose forces the structures were relaxed. The periodic cell has 192 sites and two walls, and is 42 Å long. Its vectors are held at the clean cell's, midway through a step. The defect repeats every 7.1 Å along the wall, one to 51 Å², and every energy is for that area. A uniform background balances its charge, with no correction. Its images make a charged sheet, whose field can attract a wall that is more polarisable than a domain. One wall was put at 6 places, 2.6 Å apart. At each, the defect began on its own site, wherever the switching had carried that, and its diffusion wasn't searched. Deep in a domain the defect lies 11.8 Å or more from either wall. Each time DFT relaxed it, the learned potential PET-MAD then relaxed 11 shaken copies, and DFT tried the lowest other forms that it found, and those from the wall's other places, if any. PET-MAD also relaxed up to 12 starts each time with one nearby oxygen moved by about 1 Å. DFT tried up to three low forms from those, and any like forms from the other places, short of a hop, which lowered none of the structures. A wall's stated distance leaves out any slide or lean of under a fifth of a step. At its lowest place, the host's moves and any empty site count from a clean cell whose wall lies only about there, which can shift them by 0.1 Å or more. A climbing elastic band joins each place to the next. It began on the clean wall's path, and on another too where PET-MAD found a lower one from other orders of the moving rows. The values in r²SCAN, PBEsol, LDA and HSE06 are single points on the main method's structures, stretched to each one's own lattice, which tend to agree better than separate relaxations would. Our DFT code's energies are on a shifted 2×2×1 k-mesh, at a cutoff of 540 eV (510 in HSE06). Its search for lower electronic states was on for each of those points, which were closed shells, without spin. Gd's 4f shell is held in the core, as in a 3+ ion.", "numerical_checks": "For 55 cases in AlN, GaN and ZnO, a cell of 1.5 or 2 times the area, with longer columns, changed 54 bindings by 0.012 eV on average (7% of their mean size, and 0.15 eV at most, though some under 0.04 eV rose by half or more), and one by 0.22 eV, or 46% (GaN's N vacancy with a charge of +3, which took another form in the wider cell). But the barrier through the defect, less the clean wall's, fell in 46 of the 47 that have one, on average by about 100% of its mean size, and in nine enough to change its sign. For three defects in PbTiO₃, at 2.25 times the area, those two changes were 27% and 87%. For six at HfO₂'s Pbca wall, at twice the area, they were 7% and 104%, and for a charged vacancy the second changed sign. At another of HfO₂'s (010) walls three bindings fell by 8 to 38%, most for a charged vacancy that had held the wall partway through a step. So barriers, and such bindings, hold only for the cell that is named. Other walls of fluorites, and the niobates, hadn't been compared so. In 16 cases VASP's bindings on the same structures differed by 4% on average. Three times as many shaken copies changed none of 15 defects in AlN, HfO₂ and PbTiO₃ by over 1 meV, but shakes can miss a lower form altogether. Only fluorites can have had such starts, and the method says if they did. ", "series": ["The 180° wall on (100), with the tetragonal pattern reversed and the polar layers in register, moving so that the threefold oxygens pass through the cations' plane, into the next tetrahedron along c, in HfO₂, on its own relaxed lattice, with a defect at (0, 0, 0) of the non-polar parent's cell, in a supercell of 192 sites, changing the defect", "The 180° wall on (100), with the tetragonal pattern reversed and the polar layers in register, moving so that the threefold oxygens pass through the cations' plane, into the next tetrahedron along c, with Gd in place of a cation, with a charge of −1, at (0, 0, 0) of the non-polar parent's cell, in a supercell of 192 sites, changing the crystal"], "lab_check": "No measured wall energy, barrier or binding energy was found for HfO₂ or ZrO₂, so these values are unchecked. Of the first twelve 180° walls calculated in Hf₀.₅Zr₀.₅O₂, the main method's lowest is the one that is locally Pbca, which is the one that has been imaged (PMC8814215). That is a weak test, since earlier calculations agree. A preprint's line scans find more La at two of HfO₂'s walls than in the domains (arXiv:2603.15041), and our mark, set beforehand, was that La paired with a vacancy binds by over 0.05 eV at more than half of the walls. It does so at four of the six that were calculated, one of them by only 0.07 eV, and the other two give no binding, since the vacancy hops. That too is weak, as it tests only a sign, and our rule for telling a hop was settled after those runs.", "frame": "The wall lies in the xy plane, with the domain A above it and B below, and a step moves it upwards, so that B grows. From the non-polar parent, A's cations are shifted against its anions towards +x, and B's towards −x, and at a 90° wall both towards +z as well. A row is a line of atoms along x.", "meanings": "The binding energy is how far the lowest of the wall's places lies below the defect deep in the domain that it prefers. It's about zero or negative for a defect that repels the wall. The highest climb is the largest rise from any place to a later one as the wall passes, where steps beyond those calculated are taken to have the clean barrier.", "binding_energy_eV": {"r²SCAN+rVV10": 0.222, "r²SCAN": 0.22, "PBEsol": 0.191, "LDA": 0.199, "HSE06": 0.216}, "energy_deep_in_B_less_that_deep_in_A_eV": {"r²SCAN+rVV10": -0.002, "r²SCAN": -0.003, "PBEsol": -0.003, "LDA": -0.002, "HSE06": -0.003}, "clean_wall's_barrier_eV": {"r²SCAN+rVV10": 0.097, "r²SCAN": 0.09, "PBEsol": 0.103, "LDA": 0.124, "HSE06": 0.097}, "barrier_of_the_step_through_the_defect_upwards_and_downwards_eV": {"r²SCAN+rVV10": [0.026, 0.243], "r²SCAN": [0.03, 0.258], "PBEsol": [0.032, 0.227], "LDA": [0.03, 0.221], "HSE06": [0.038, 0.268]}, "highest_climb_to_pass_the_defect_upwards_and_downwards_eV": {"r²SCAN+rVV10": [0.358, 0.359], "r²SCAN": [0.346, 0.347], "PBEsol": [0.332, 0.326], "LDA": [0.362, 0.355], "HSE06": [0.349, 0.35]}, "agreement": "The methods agree on the sign of the defect's binding energy to the wall, and span 14% of the largest value. The methods agree on the sign of the barrier of the step through the defect, as the mean of its two directions, less the clean wall's, and span 96% of the largest value. The methods agree on the sign of the highest climb to pass the defect, in the harder direction, less the clean wall's barrier, and span 12% of the largest value.", "as_the_wall_passes": {"states": ["defect deep in A", "wall 6.5 Å below the defect", "top of band 1", "wall 3.9 Å below the defect", "top of band 2", "wall 1.3 Å below the defect", "top of band 3", "wall 1.3 Å above the defect", "top of band 4", "wall 3.9 Å above the defect", "top of band 5", "wall 6.5 Å above the defect", "defect deep in B"], "energies_eV": {"r²SCAN+rVV10": [0.0, 0.016, 0.135, 0.035, 0.116, -0.007, 0.019, -0.225, 0.133, 0.008, 0.099, -0.015, -0.002], "r²SCAN": [0.0, 0.016, 0.125, 0.036, 0.111, 0.005, 0.035, -0.222, 0.124, 0.012, 0.09, -0.014, -0.003], "PBEsol": [0.0, 0.014, 0.133, 0.033, 0.122, 0.002, 0.034, -0.193, 0.139, 0.01, 0.1, -0.014, -0.003], "LDA": [0.0, 0.015, 0.154, 0.034, 0.142, -0.01, 0.02, -0.201, 0.161, 0.006, 0.117, -0.015, -0.002], "HSE06": [0.0, 0.016, 0.131, 0.037, 0.12, 0.011, 0.049, -0.22, 0.13, 0.012, 0.094, -0.015, -0.003]}}, "in_r²SCAN+rVV10": {"clean_wall_energy_mJ_per_m2": 268, "single_domain": {"lattice_Å": {"a": 5.231, "b": 5.018, "c": 5.043}, "change_of_polarisation_as_the_wall_passes_by_Berry_phases_µC_per_cm2": 136.1}, "deep_in_A": {"Gd in place of Hf": {"distances_to_the_nearest_counter_ions_Å": [2.17, 2.24, 2.29, 2.32, 2.32, 2.35, 2.36, 3.16], "Bader_charge": 2.2}, "furthest_move_of_a_host_atom": "O, by 0.21 Å"}, "deep_in_B": {"Gd in place of Hf": {"distances_to_the_nearest_counter_ions_Å": [2.17, 2.24, 2.29, 2.32, 2.32, 2.35, 2.36, 3.16], "Bader_charge": 2.2}, "furthest_move_of_a_host_atom": "O, by 0.21 Å"}, "at_the_lowest_of_the_wall's_places": {"Gd in place of Hf": {"distances_to_the_nearest_counter_ions_Å": [2.17, 2.23, 2.24, 2.33, 2.36, 2.42, 2.66, 2.78], "Bader_charge": 2.2}, "furthest_move_of_a_host_atom": "O, by 0.29 Å"}}, "from_the_last_filled_level_to_the_first_empty_one_on_the_k-mesh_deep_in_A_deep_in_B_and_at_the_lowest_place_eV": {"about": "The charged sheet bends the bands across this cell, which can narrow these by 1 eV or more, and in a squat cell its images can widen them. So they're neither the crystal's gap nor a lone defect's level.", "r²SCAN+rVV10": [4.43, 4.42, 4.13], "HSE06": [5.49, 5.48, 5.17], "with_the_walls_and_no_defect": {"r²SCAN+rVV10": 4.75, "HSE06": 5.88}}, "structure_in_r²SCAN+rVV10": {"about": "The atoms within 3.9 Å of the defect at the lowest of the wall's places, in Å from it.", "atoms": ["Gd 0.000 0.000 0.000", "O -0.550 1.962 -0.744", "O 1.312 -1.019 -1.481", "O 0.394 0.831 2.038", "O -1.357 -1.400 1.276", "O -1.304 -1.125 -1.608", "O 1.257 -1.658 1.237", "O 2.487 0.815 0.487", "O -2.632 0.787 0.445", "O 1.855 1.678 -2.034", "Hf 2.347 -0.070 2.327", "O -0.407 -3.256 -0.730", "Hf -2.461 -2.369 -0.290", "Hf 2.548 -2.358 -0.303", "Hf 0.074 -2.379 -2.577", "Hf -2.701 -0.080 2.302", "O -0.613 0.932 -3.392", "Hf -0.119 -2.393 2.654", "Hf -2.495 2.660 -0.303", "Hf 2.582 2.648 -0.290", "Hf 0.014 2.703 -2.544", "Hf -0.125 2.628 2.661", "O 1.196 3.415 1.147", "Hf -2.495 -0.050 -2.918", "Hf 2.515 -0.027 -2.913"]}, "run_times": ["r²SCAN+rVV10 relaxation of the unit cell in our DFT code, with starts or steps proposed by the learned potential PET-MAD, and its Berry phases (12 atoms): 73 s on 8 vCPUs (AMD EPYC).", "r²SCAN+rVV10 relaxations and elastic bands of a clean wall in our DFT code, with starts or steps proposed by the learned potential PET-MAD (96 atoms): 1,931 s on 8 vCPUs (AMD EPYC).", "r²SCAN+rVV10 single points in our DFT code, with a search for lower electronic states (96 atoms): 954 s on 8 vCPUs (AMD EPYC).", "r²SCAN+rVV10 relaxations and elastic bands of the clean wall in the defect's cell, in our DFT code, with starts or steps proposed by the learned potential PET-MAD (192 atoms): 2,864 s on 32 vCPUs (AMD EPYC).", "r²SCAN+rVV10 relaxations of the defect with the wall at one place, in our DFT code, with starts or steps proposed by the learned potential PET-MAD, 8 runs (192 atoms): 261 to 427 s each on 16 vCPUs (AMD EPYC).", "r²SCAN+rVV10 relaxations in our DFT code, where the defect's forms at the wall's places differed, from each other's: 9 s on 16 vCPUs (AMD EPYC).", "a search by the learned potential PET-MAD for forms of the defect with one anion moved far, and r²SCAN+rVV10 relaxations in our DFT code of any low ones, 8 runs (192 atoms): 102 to 724 s each on 16 vCPUs (AMD EPYC, Intel Xeon).", "r²SCAN+rVV10 elastic bands of one step of the wall, in our DFT code, with starts or steps proposed by the learned potential PET-MAD, 5 runs (192 atoms): 1,309 to 1,695 s each on 16 vCPUs (AMD EPYC).", "r²SCAN+rVV10 single points in our DFT code, with a search for lower electronic states, 2 runs (192 atoms): 1,357 to 4,489 s each on 16 vCPUs (AMD EPYC).", "r²SCAN relaxation of the unit cell in our DFT code, with starts or steps proposed by the learned potential PET-MAD, and its Berry phases (12 atoms): 61 s on 8 vCPUs (AMD EPYC).", "r²SCAN single points in our DFT code, with a search for lower electronic states, 2 runs (192 atoms): 1,471 to 3,980 s each on 16 vCPUs (AMD EPYC).", "PBEsol relaxation of the unit cell in our DFT code, with starts or steps proposed by the learned potential PET-MAD, and its Berry phases (12 atoms): 63 s on 8 vCPUs (AMD EPYC).", "PBEsol single points in our DFT code, with a search for lower electronic states, 2 runs (192 atoms): 311 to 2,943 s each on 16 vCPUs (AMD EPYC).", "LDA relaxation of the unit cell in our DFT code, with starts or steps proposed by the learned potential PET-MAD, and its Berry phases (12 atoms): 55 s on 8 vCPUs (AMD EPYC).", "LDA single points in our DFT code, with a search for lower electronic states, 2 runs (192 atoms): 309 to 2,574 s each on 16 vCPUs (AMD EPYC).", "HSE06 relaxation of the unit cell in our DFT code, with starts or steps proposed by the learned potential PET-MAD (12 atoms): 63 s on 8 vCPUs (AMD EPYC).", "HSE06 single points in our DFT code, with a search for lower electronic states, 2 runs (192 atoms): 183 to 384 s each on one H200."]}